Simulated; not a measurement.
{"formula": "Ca3Ga2P4", "space_group": "Pnnm", "property": "large polarons", "method": {"name": "r²SCAN, by Fröhlich's model and Feynman's solution of it, from the band masses, the Born charges and the vibrations at Γ", "program": "dft", "known_error": "In our tests on six simple semiconductors and halides, the electrons' coupling lay within 20% of the value that follows from measurements in five (listed by Devreese, arXiv:cond-mat/0004497) and was half of it in CuCl (whose measured phonon we took from memory), and holes, edges of d or f bands and compounds of Pb, Bi or Po weren't tested."}, "notes": ["Masses are in electron masses, at the polar phonons' energy from each band edge, and α is the Fröhlich coupling. The model leaves out short-range forces, which can trap a carrier whatever its α."], "caution": "Some of these results are doubtful; see the notes after them.", "values": {"electron_frohlich_coupling": 0.791, "electron_polaron_binding_meV": 29, "electron_polaron_mass_m_e": 0.43, "hole_frohlich_coupling": 0.715, "hole_polaron_binding_meV": 26, "hole_polaron_mass_m_e": 0.52, "mean_longitudinal_polar_phonon_meV": 37}, "structure": {"cell": {"a": 6.474, "b": 15.304, "c": 4.01}, "sites": [["Ca", "2a", 0, 0, 0], ["Ca", "4g", 0.2856, 0.1974, 0], ["Ga", "4g", 0.1304, 0.4148, 0], ["P", "4g", 0.2333, 0.5654, 0], ["P", "4g", 0.2507, 0.836, 0]], "relaxed_in": "r²SCAN", "starting_structure": "a calculated one from the Alexandria database"}, "ground_state": {"method": "r²SCAN", "program": "dft", "energy_above_hull_meV_per_atom": 0, "magnetic_order": "none"}, "notes_on_the_results": {"notes": ["ε∞ is 8.80 and ε₀ is 16.4, and 1/ε∞ − 1/ε₀, as a mean over directions, is 0.0525. The longitudinal polar modes that screen most lie between 26 and 47 meV.", "Electrons, at Γ: the conductivity mass is 0.35, and α uses ⟨√m⟩² = 0.55. Summed over the polar modes, α is 0.79, and with a mean phonon of 36 meV the length √(ħ/2mω) is 13.8 Å. The polaron is bound by 29.0 meV, and its mass is 0.43. With the band's anisotropy, the coupling adds to the polaron's mass, to first order, as α = 1.16 would in a round band. By direction and band, the masses run from about 0.13 to 2.0 or more, so one mass stands for them only roughly.", "Holes, at Γ: the conductivity mass is 0.45, and α uses ⟨√m⟩² = 0.46, over 2 bands. Summed over the polar modes, α is 0.72, and with a mean phonon of 36 meV the length √(ħ/2mω) is 15.1 Å. The polaron is bound by 26.3 meV, and its mass is 0.52. With the band's anisotropy, the coupling adds to the polaron's mass, to first order, as α = 0.87 would in a round band. By direction and band, the masses run from about 0.13 to 1.8 or more, so one mass stands for them only roughly.", "Each band within 0.12 eV of an edge is calculated out to 0.4 Å⁻¹ from it, and interpolated smoothly between the calculated directions. The conductivity mass is from the carriers' mean squared speed in those bands, by Boltzmann's weights. Their kT is set to two fifths of the phonons' energy, so that a parabolic band's current would be carried at that energy.", "For the coupling and the range of masses, a band is taken as a parabola in each direction, which understates α and the polaron's mass where it flattens further out. Where it doesn't reach the phonons' energy, the parabola is fitted where it comes nearest to that, and is rough. In the coupling, a split-off band counts by its Boltzmann factor at 300 K, or is left out if it's over 0.04 eV away and flat in some direction. A polaron's mass is the conductivity mass times the factor that Feynman's whole solution gives for the ellipsoid that best fits its band.", "With so narrow a calculated gap, ε∞ and a light band's mass can be far off, and the polarons' values with them.", "The remaining notes are on the crystal's structure and ground state.", "At its size, the gap in r²SCAN is typically 20 to 40% too narrow, by our tests, and can be under half the real one."]}, "run_times": {"this_property": ["r²SCAN DFPT Γ-point phonons, permittivity and Born charges with their ground state (18 atoms, 56 k-points, 416-point k-mesh for the density and further k-points of its own for the field's response): 11 min on 16 vCPUs (Intel Xeon).", "r²SCAN single point with band energies (18 atoms, 56 k-points, bands at 56 k-points): 13 s on 16 vCPUs (Intel Xeon).", "Together these used 3.0 vCPU-hours."]}}